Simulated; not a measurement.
{"formula": "ScTi3Pd12", "space_group": "P4/mmm", "property": "relaxed structure and formation energy", "method": {"name": "r²SCAN", "program": "dft", "known_error": "On alloys and other crystals with few anions or none in our tests, it missed measured formation enthalpies by 0.05 eV per atom and volumes by 1.5% on average. Its competing phases and elements may have used any of our builds. Put on one zero, their energies agreed within 0.13 meV per atom in nine of ten, but about one magnetic run in fifty ended in another state."}, "notes": ["A learned potential took the relaxation's first steps, and DFT finished it. No distortion of lower symmetry was looked for, except any that an order of spins or orbitals brings, so the crystal may be unstable against one.", "The hull is built from a list of measured and predicted phases of these elements, in the same method. Most of those were relaxed by a learned potential and then loosely by DFT, which in a few left the potential's cell as it was.", "In our tests the cohesive energies of 22 transition metals missed by 0.4 eV per atom on average, and a compound carries its elements' errors in proportion.", "The states at the Fermi level are averaged over about 0.1 eV.", "A label such as Ti1 counts that element's sites, in the structure's order.", "The formation energy is relative to hcp Sc (ferromagnetic in r²SCAN, unlike the real metal; the moments lower that metal by about 40 meV per Sc atom), ω-Ti (lower in r²SCAN than its usual form) and fcc Pd (ferromagnetic in r²SCAN, unlike the real metal; the moments lower that metal by about 10 meV per Pd atom).", "Our list of phases has no other structure of this formula, so none was compared."], "structure": {"cell": {"a": 3.912, "c": 15.647}, "sites": [["Sc", "1a", 0, 0, 0], ["Ti", "1b", 0, 0, 0.5], ["Ti", "2g", 0, 0, 0.2493], ["Pd", "1c", 0.5, 0.5, 0], ["Pd", "1d", 0.5, 0.5, 0.5], ["Pd", "2h", 0.5, 0.5, 0.2538], ["Pd", "4i", 0, 0.5, 0.1309], ["Pd", "4i", 0, 0.5, 0.3769]], "relaxed_in": "r²SCAN", "before_relaxation": {"source": "a calculated one from the Alexandria database", "space_group": "P4/mmm", "cell": {"a": 3.947, "c": 15.778}, "sites": [["Sc", "1a", 0, 0, 0], ["Ti", "1b", 0, 0, 0.5], ["Ti", "2g", 0, 0, 0.2494], ["Pd", "1c", 0.5, 0.5, 0], ["Pd", "1d", 0.5, 0.5, 0.5], ["Pd", "2h", 0.5, 0.5, 0.2538], ["Pd", "4i", 0, 0.5, 0.1309], ["Pd", "4i", 0, 0.5, 0.377]]}}, "values": {"formation_energy_eV_per_atom": -0.725, "energy_above_hull_meV_per_atom": 0, "cohesive_energy_eV_per_atom": 4.93, "band_gap_eV": 0.0, "states_at_fermi_level_per_eV_per_atom": 0.11, "unenhanced_sommerfeld_coefficient_mJ_per_K2_per_mol_of_atoms": 0.25, "density_g_per_cm3": 10.16, "volume_Å3_per_atom": 14.97, "magnetic_order": "none", "dimensions_of_bonding": 3, "is_polar": false, "nearest_neighbours_Å": {"Ti–Pd": 2.69, "Pd–Pd": 2.74, "Sc–Pd": 2.77}, "neighbours": {"Sc": "12 Pd (4 at 2.77 and 8 at 2.83 Å) [cuboctahedron]", "Ti1 and Ti2": "12 Pd at 2.69 to 2.80 Å [cuboctahedron]", "Pd1": "4 Sc at 2.77 Å and 8 Pd at 2.83 Å [cuboctahedron]", "Pd2, Pd3 and Pd5": "8 Pd at 2.74 to 2.77 Å and 4 Ti at 2.74 to 2.80 Å [cuboctahedron]", "Pd4": "2 Ti at 2.69 Å, 8 Pd (2 at 2.74, 4 at 2.77 and 2 at 2.83 Å) and 2 Sc at 2.83 Å [cuboctahedron]"}, "shortest_distances_of_other_pairs_Å": {"Sc–Ti": 3.9, "Sc–Sc": 3.91, "Ti–Ti": 3.91}, "lowest_mixture_of_other_formulas": [{"formula": "ScTi2Pd9", "space_group": "P4/mmm", "share_of_atoms": 0.75, "formation_energy_eV_per_atom": -0.743, "structure_is_from": "Alexandria"}, {"formula": "TiPd3", "space_group": "P6_3/mmc", "share_of_atoms": 0.25, "formation_energy_eV_per_atom": -0.658, "structure_is_from": "the Materials Project"}], "energy_above_that_mixture_meV_per_atom": -3}, "notes_on_the_results": {"notes": ["The relaxed crystal is itself among the listed phases, one from Alexandria.", "No lower state came from starting with parallel spins."]}, "run_times": {"relaxation_and_ground_state": ["The learned potential PET-MAD, first guess at the structure, which DFT may not use (16 atoms): 9 s on 4 vCPUs (Intel Xeon).", "r²SCAN single point, 2 runs (16 atoms): 27 s (32 k-points, spin-polarised) and 33 s (243 k-points, light settings) on 4 vCPUs (Intel Xeon).", "r²SCAN single point, 3 runs (16 atoms): from 13 s to 16 s (both of those: 243 k-points, spin-polarised, light settings) on 16 vCPUs, summing to 43 s.", "r²SCAN relaxation (16 atoms, 196 k-points, 4 steps): 27 s on 16 vCPUs (Intel Xeon).", "r²SCAN single point with band energies (16 atoms, 196 k-points, bands at 111 k-points): 19 s on 16 vCPUs (Intel Xeon).", "Together these used 28 vCPU-minutes."]}}